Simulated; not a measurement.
{"formula": "NaSbF6", "space_group": "Fm-3m", "property": "lattice thermal conductivity", "of": {"temperature_K": 300}, "method": {"name": "harmonic phonons by finite displacements in r²SCAN", "program": "Our DFT code for the forces and phonopy 4.13 for the interpolation, with our own scripts for the force constants and sums", "known_error": "In our tests of r²SCAN, 11 of 136 crystals with a measured structure had an imaginary mode, and in 7 crystals whose lowest mode was at 20i to 73i cm⁻¹, VASP's lay within 9 cm⁻¹ of it."}, "notes": ["The values leave out spin–orbit coupling.", "The remaining notes are on the crystal's structure and ground state.", "A real form can lie above another if it is made at high pressure or temperature. DFT can also misrank two forms, as r²SCAN puts rutile above anatase, and hcp Co above bcc.", "The gap of a halide in r²SCAN is typically 25 to 35% too narrow, by our tests."], "caution": "Some of these results are doubtful; see the notes after them.", "values": {"conductivity_W_per_m_K": null}, "structure": {"cell": {"a": 8.315}, "sites": [["Na", "4a", 0, 0, 0], ["Sb", "4b", 0.5, 0.5, 0.5], ["F", "24e", 0.2726, 0, 0]], "relaxed_in": "r²SCAN", "starting_structure": "a calculated one from the Materials Project"}, "ground_state": {"method": "r²SCAN", "program": "our DFT code", "energy_above_hull_meV_per_atom": 7, "magnetic_order": "none"}, "notes_on_the_results": {"notes": ["No conductivity was calculated, since the Boltzmann equation needs every phonon to be real.", "There are imaginary modes at 4 of the 8 wavevectors that were calculated. The lowest calculated mode is 31i cm⁻¹ at Γ. It has 100% of its kinetic energy on F. F moves furthest. So the crystal would distort at 0 K, unless zero-point motion prevents it. Heat can make such a structure stable, which harmonic phonons can't show.", "The remaining notes are on the crystal's structure and ground state.", "The crystal lies 7 meV per atom above another structure of this formula, one built by analogy with a form of NaBiF₆, in space group R-3."]}, "run_times": {"this_property": ["Our DFT code, r²SCAN single point, 12 runs: from 5 s (8 atoms, 4×4×4 k-mesh) to 18 s (16 atoms, 32 k-points) on 4 vCPUs (AMD EPYC), summing to 2.7 min.", "Our DFT code, r²SCAN single point, 20 runs (32 atoms, 16 k-points): 9 to 15 s each on 16 vCPUs (AMD EPYC), summing to 3.9 min.", "Our DFT code, r²SCAN DFPT permittivity and Born charges with their ground state (8 atoms, 4×4×4 k-mesh, further k-points of its own for the field's response): 9 s on 4 vCPUs (AMD EPYC).", "phonopy, phonon spectrum and thermal properties from given force constants (8 atoms): 3 s on 4 vCPUs (AMD EPYC).", "phonopy, phonon density of states from given force constants (8 atoms): 3 s on 4 vCPUs (AMD EPYC).", "Together these used 74 vCPU-minutes."]}}